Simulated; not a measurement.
{"material": "amorphous SiO₂/largely crystalline HfO₂ with an oxide layer of 75% B and 25% Ti", "family": "dipole layers between amorphous silica and largely crystalline hafnia", "design": {"dopant": "B", "codopant": "Ti", "share": 25}, "added_cations_1e14_per_cm2": {"B": 5.44, "Ti": 1.81}, "method": "Learned potentials made this structure. NEP89 quenched the two films, and PET-MAD relaxed them, and then, with every mass set to 25 u, melted the middle of the stack at 5000 K, held it at 3200 K for 4.5 ps, cooled it to 1400 K in 9 ps and then to 100 K, and relaxed it. r²SCAN at 500 eV (PAW, Γ point, dipole correction) then relaxed it for up to 12 steps, towards 0.12 eV/Å. Atoms tagged 0 stayed where the potentials put them, and those tagged 2 moved as one body. The undoped stacks' and crystalline oxides' values were calculated beforehand in the DFT code, with the same PAW files. A threshold shift is the vacuum step of a blank, which is the same stack with a layer of HfO₂, less this stack's.", "check_against_measurements": "This method missed its check: for six elements, differences between mean shifts were 0.32 V off, where 0.25 was allowed and predicting no change gives 0.44. That supports a large change's direction, and not its size. The other quantities are unchecked. No measured shift was compared for B. Measured with Ti alone, in other stacks: about +0.25 V for 1 nm of its oxide (Maeng et al., Applied Physics Letters 96, 082905, 2010).", "limits": "There is no silicon channel, gate metal or fixed charge, and the layer was put at the interface by hand. The potentials have no explicit long-range electrostatics. PET-MAD's energies favour large dipoles more than r²SCAN's do, so it probably exaggerates differences between layers. The slab's free faces can set its gap. The melt's height is fixed by an assumed volume for each oxide, which the added thickness mostly repeats.", "note": "This is one small glass. Its step scatters from glass to glass by 0.6 to 1.2 V, depending on the layer, so only the mean of many is a prediction. A state's shares are as the DFT code divides it among the atoms, and another division would give other shares.", "zero_of_the_shifts": "The blank only adds HfO₂ to HfO₂, which should shift nothing, yet its vacuum step lies 0.26 ± 0.05 V from that of the stack with no layer, for an unknown cause. So the zero of these shifts is unsure by about that much, and those from the blank were mostly more negative than the measured ones. This layer's mean shift is negative from the blank and positive from the stack with no layer, so the calculation doesn't show which way it moves a threshold.", "threshold_shift_of_all_cells_V": {"mean": -0.088, "standard_error": 0.072, "cells": 128, "mean_from_the_stack_with_no_layer": 0.177}, "r2SCAN": {"vacuum_step_hafnia_less_silica_eV": -3.58, "slab_gap_eV": 0.306, "highest_filled_state_shares": {"Si": 0.06, "O": 0.94, "Hf": 0.0, "Ti": 0.0, "B": 0.0}, "lowest_empty_state_shares": {"Si": 0.0, "O": 0.19, "Hf": 0.04, "Ti": 0.76, "B": 0.01}, "threshold_shift_V": 2.175, "largest_force_left_eV_per_angstrom": 1.522, "dopants": {"B": {"effective_coordination_number": 3.09, "oxygen_bond_angstrom": 1.379, "share_of_its_oxygens_on_Si": 0.12, "share_of_its_oxygens_on_Hf": 0.76}, "Ti": {"effective_coordination_number": 3.35, "oxygen_bond_angstrom": 1.835, "share_of_its_oxygens_on_Si": 0.0, "share_of_its_oxygens_on_Hf": 0.67}}, "Si_O_Si_bridges": 46, "oxygens_on_one_Si": 4, "O_O_bonds": 0}, "structure_from_the_learned_potentials": {"cell_angstrom": [10.5, 10.5, 29.0], "elements": "Si O Si O O Si Si O Si O O O O Si O Si O O O O Si O Si O O Si Si Si O O O O Si O O Si O O O Si O O O Si O Si O O O O O O O Si Si O O O O O O O Si Si Si O Si O O Si O O O Hf O O O Hf Hf O Hf O O O O O O O O O O Hf O O O Hf O O O Hf O O O O O Hf O O O Hf O Hf O Hf Hf O Hf O O O O O Hf Hf O Hf Hf O O O Hf O Hf Hf O O Hf O O O Hf O Hf Hf Ti B O B B O O O O B O B Ti O O O O O O B O", "tags": "000011000110111111111010000111101010110101001101010011001110000000001100122111212212122122211111112122112221221221221211122211112212211221222111111111111111111111111", "positions_angstrom": [[4.75, 7.036, 8.787], [2.42, 5.132, 6.041], [0.911, 1.338, 6.306], [9.968, 1.146, 5.537], [8.41, 0.708, 12.171], [7.327, 5.653, 9.427], [4.015, 5.354, 6.418], [6.361, 6.863, 8.997], [9.177, 10.267, 5.97], [10.216, 8.011, 9.967], [5.698, 0.574, 11.993], [8.077, 5.046, 8.139], [2.028, 3.881, 12.671], [4.302, 0.688, 11.179], [6.424, 4.598, 10.277], [8.924, 7.673, 10.912], [3.14, 4.405, 10.366], [7.856, 8.825, 10.872], [4.538, 0.802, 9.572], [2.108, 8.815, 9.525], [1.779, 4.707, 9.532], [4.184, 5.686, 8.027], [3.024, 8.454, 10.8], [8.884, 2.545, 8.251], [4.571, 6.675, 5.63], [6.017, 2.934, 6.393], [1.333, 4.062, 6.634], [7.068, 1.287, 11.514], [9.293, 7.165, 12.464], [5.615, 2.396, 17.624], [3.51, 9.827, 11.492], [9.097, 10.41, 7.61], [0.509, 3.684, 12.012], [2.568, 8.235, 5.649], [3.506, 2.024, 11.637], [8.727, 3.839, 7.278], [0.261, 10.017, 12.328], [7.065, 1.258, 9.878], [7.56, 3.459, 6.189], [8.8, 5.732, 13.068], [10.188, 4.301, 6.641], [7.01, 2.81, 12.062], [1.618, 2.688, 5.8], [0.97, 7.788, 9.002], [1.521, 6.262, 9.174], [9.936, 0.756, 11.653], [4.386, 8.223, 7.726], [0.153, 2.119, 12.173], [6.209, 0.022, 7.645], [9.93, 0.75, 10.037], [0.701, 8.116, 7.468], [10.209, 9.089, 5.449], [0.577, 4.113, 10.451], [3.402, 3.644, 11.777], [6.171, 10.5, 6.015], [0.667, 1.459, 7.905], [8.496, 6.192, 10.355], [4.798, 4.23, 12.376], [4.168, 7.444, 10.239], [5.818, 1.536, 5.554], [7.659, 10.104, 5.44], [1.819, 3.884, 8.156], [4.148, 8.184, 6.104], [5.887, 1.155, 8.755], [1.2, 8.951, 6.163], [4.926, 4.071, 6.001], [9.696, 1.158, 8.496], [5.078, 9.391, 5.514], [9.874, 4.561, 12.716], [6.364, 4.266, 11.868], [1.77, 10.483, 6.175], [5.759, 2.565, 7.964], [6.578, 7.83, 19.863], [4.311, 2.498, 23.136], [0.311, 9.502, 21.548], [9.058, 5.754, 17.82], [6.746, 3.875, 19.881], [5.241, 9.541, 19.389], [6.977, 7.748, 22.033], [6.047, 9.263, 17.579], [4.314, 5.997, 23.135], [3.168, 0.749, 23.558], [5.05, 0.296, 16.03], [5.61, 7.747, 23.506], [9.034, 7.895, 16.396], [0.313, 6.0, 21.548], [5.561, 9.501, 21.549], [9.324, 7.514, 19.64], [0.358, 4.248, 23.503], [8.087, 2.498, 21.744], [8.089, 5.999, 21.742], [2.207, 8.255, 17.994], [1.346, 7.883, 19.874], [9.676, 3.843, 19.46], [1.06, 6.512, 17.692], [5.157, 6.245, 19.509], [0.588, 9.484, 17.704], [1.125, 8.46, 13.959], [8.417, 4.249, 23.556], [0.073, 5.845, 19.372], [5.558, 2.5, 21.549], [3.169, 7.749, 23.557], [1.587, 4.366, 19.924], [3.344, 10.208, 18.175], [0.308, 2.497, 21.545], [9.563, 2.497, 23.132], [3.167, 4.249, 23.56], [0.752, 2.806, 17.353], [5.609, 4.247, 23.505], [9.565, 9.498, 23.136], [6.709, 0.991, 19.854], [9.562, 5.997, 23.133], [0.361, 0.75, 23.505], [5.019, 4.652, 16.784], [1.726, 4.249, 22.032], [2.839, 9.499, 21.746], [9.25, 9.83, 16.366], [5.561, 5.998, 21.548], [6.215, 6.176, 17.841], [7.381, 10.278, 15.896], [3.082, 2.051, 18.577], [8.419, 0.75, 23.56], [4.313, 9.499, 23.134], [6.976, 0.749, 22.034], [2.289, 1.252, 15.681], [10.198, 9.488, 19.512], [7.913, 7.515, 18.166], [7.992, 2.306, 17.365], [2.836, 2.499, 21.747], [2.84, 5.998, 21.746], [5.018, 2.602, 19.556], [5.609, 0.75, 23.507], [1.726, 0.748, 22.03], [10.083, 6.051, 16.139], [4.369, 4.524, 18.832], [8.088, 9.499, 21.752], [1.728, 7.748, 22.031], [8.537, 9.504, 18.361], [8.419, 7.746, 23.559], [0.36, 7.75, 23.504], [6.975, 4.248, 22.031], [9.749, 1.106, 19.476], [8.227, 2.43, 19.331], [0.86, 2.571, 19.313], [3.694, 1.316, 16.701], [0.314, 9.532, 13.604], [2.173, 7.688, 11.941], [3.014, 0.72, 19.211], [2.1, 7.764, 13.293], [4.248, 6.018, 15.702], [8.858, 5.849, 14.678], [4.014, 7.847, 19.194], [7.261, 5.311, 12.714], [6.17, 10.113, 16.466], [2.984, 7.925, 16.241], [3.402, 7.021, 15.314], [1.674, 3.141, 15.879], [0.882, 4.674, 15.419], [1.719, 0.635, 19.869], [4.183, 0.702, 20.08], [6.596, 3.741, 15.997], [3.483, 3.334, 16.305], [3.028, 7.057, 14.006], [6.813, 2.766, 16.902], [10.118, 10.088, 14.643]]}, "structure_after_r2SCAN": {"cell_angstrom": [10.5, 10.5, 29.0], "elements": "Si O Si O O Si Si O Si O O O O Si O Si O O O O Si O Si O O Si Si Si O O O O Si O O Si O O O Si O O O Si O Si O O O O O O O Si Si O O O O O O O Si Si Si O Si O O Si O O O Hf O O O Hf Hf O Hf O O O O O O O O O O Hf O O O Hf O O O Hf O O O O O Hf O O O Hf O Hf O Hf Hf O Hf O O O O O Hf Hf O Hf Hf O O O Hf O Hf Hf O O Hf O O O Hf O Hf Hf Ti B O B B O O O O B O B Ti O O O O O O B O", "tags": "000011000110111111111010000111101010110101001101010011001110000000001100122111212212122122211111112122112221221221221211122211112212211221222111111111111111111111111", "positions_angstrom": [[4.75, 7.036, 8.787], [2.42, 5.132, 6.041], [0.911, 1.338, 6.306], [9.968, 1.146, 5.537], [8.483, 0.83, 12.203], [7.346, 5.675, 9.427], [4.015, 5.354, 6.418], [6.361, 6.863, 8.997], [9.177, 10.267, 5.97], [10.223, 8.017, 9.939], [5.732, 0.539, 12.003], [8.077, 5.046, 8.139], [2.089, 3.899, 12.803], [4.335, 0.693, 11.202], [6.454, 4.632, 10.319], [8.959, 7.714, 10.938], [3.14, 4.387, 10.418], [7.982, 8.887, 11.112], [4.543, 0.827, 9.599], [2.116, 8.845, 9.472], [1.8, 4.715, 9.536], [4.184, 5.686, 8.027], [3.019, 8.494, 10.743], [8.884, 2.545, 8.251], [4.571, 6.675, 5.63], [6.017, 2.934, 6.393], [1.333, 4.062, 6.634], [7.096, 1.271, 11.519], [9.505, 7.046, 12.391], [6.018, 3.18, 17.174], [3.502, 9.844, 11.49], [9.097, 10.41, 7.61], [0.555, 3.65, 12.052], [2.568, 8.235, 5.649], [3.571, 2.045, 11.705], [8.727, 3.839, 7.278], [0.303, 9.968, 12.203], [7.068, 1.253, 9.886], [7.56, 3.459, 6.189], [8.922, 5.718, 13.091], [10.188, 4.301, 6.641], [6.96, 2.794, 12.072], [1.618, 2.688, 5.8], [0.97, 7.788, 9.002], [1.562, 6.27, 9.195], [9.971, 0.754, 11.609], [4.386, 8.223, 7.726], [0.29, 2.074, 12.12], [6.209, 0.022, 7.645], [9.931, 0.75, 10.019], [0.701, 8.116, 7.468], [10.209, 9.089, 5.449], [0.619, 4.172, 10.532], [3.473, 3.655, 11.819], [6.171, 10.5, 6.015], [0.667, 1.459, 7.905], [8.491, 6.242, 10.352], [4.84, 4.298, 12.422], [4.152, 7.446, 10.243], [5.818, 1.536, 5.554], [7.659, 10.104, 5.44], [1.819, 3.884, 8.156], [4.148, 8.184, 6.104], [5.887, 1.155, 8.755], [1.2, 8.951, 6.163], [4.926, 4.071, 6.001], [9.696, 1.158, 8.496], [5.078, 9.391, 5.514], [9.949, 4.447, 12.888], [6.422, 4.285, 11.897], [1.77, 10.483, 6.175], [5.759, 2.565, 7.964], [6.907, 8.666, 19.393], [4.644, 3.368, 22.655], [0.644, 10.371, 21.067], [9.519, 6.696, 17.334], [7.098, 4.762, 19.418], [5.518, 10.31, 18.893], [7.31, 8.618, 21.552], [6.342, 10.104, 17.104], [4.647, 6.866, 22.654], [3.501, 1.618, 23.077], [5.327, 1.111, 15.533], [5.943, 8.616, 23.024], [9.218, 8.782, 15.905], [0.646, 6.87, 21.066], [5.894, 10.37, 21.068], [9.687, 8.37, 19.202], [0.691, 5.117, 23.021], [8.42, 3.368, 21.263], [8.422, 6.868, 21.261], [2.556, 9.097, 17.519], [1.708, 8.767, 19.414], [10.05, 4.698, 18.899], [1.469, 7.364, 17.222], [5.553, 7.016, 19.009], [0.908, 10.302, 17.263], [0.995, 8.395, 13.939], [8.75, 5.118, 23.074], [0.447, 6.709, 18.856], [5.892, 3.369, 21.068], [3.502, 8.619, 23.076], [1.942, 5.205, 19.429], [3.668, 11.001, 17.75], [0.641, 3.367, 21.064], [9.896, 3.367, 22.651], [3.5, 5.118, 23.079], [1.163, 3.659, 16.735], [5.942, 5.117, 23.024], [9.899, 10.367, 22.655], [7.088, 1.902, 19.41], [9.895, 6.867, 22.652], [0.694, 1.619, 23.024], [5.453, 5.384, 16.294], [2.059, 5.118, 21.551], [3.172, 10.369, 21.264], [9.485, 10.741, 16.016], [5.895, 6.867, 21.067], [6.67, 6.93, 17.4], [7.656, 11.145, 15.429], [3.446, 2.88, 18.069], [8.753, 1.62, 23.079], [4.646, 10.368, 22.653], [7.309, 1.618, 21.553], [2.617, 2.049, 15.202], [10.544, 10.319, 19.055], [8.284, 8.308, 17.701], [8.391, 3.02, 16.886], [3.17, 3.369, 21.266], [3.173, 6.867, 21.264], [5.391, 3.403, 19.072], [5.942, 1.62, 23.026], [2.059, 1.617, 21.549], [10.472, 7.054, 15.543], [4.742, 5.319, 18.312], [8.421, 10.368, 21.271], [2.061, 8.618, 21.55], [8.846, 10.346, 17.949], [8.752, 8.615, 23.078], [0.693, 8.619, 23.023], [7.308, 5.118, 21.55], [10.13, 1.979, 18.954], [8.61, 3.284, 18.85], [1.24, 3.438, 18.694], [3.994, 2.168, 16.182], [0.446, 9.662, 13.486], [2.049, 7.785, 11.852], [3.369, 1.561, 18.733], [2.105, 7.886, 13.173], [4.79, 6.893, 15.362], [9.068, 6.073, 14.672], [4.361, 8.597, 18.701], [7.382, 5.282, 12.756], [6.44, 10.949, 15.981], [3.426, 8.767, 15.806], [3.812, 7.76, 14.99], [2.048, 4.052, 15.188], [1.371, 5.668, 14.975], [2.082, 1.52, 19.394], [4.547, 1.538, 19.596], [6.96, 4.391, 15.463], [3.861, 4.163, 15.72], [3.256, 7.53, 13.783], [7.209, 3.469, 16.405], [10.6, 10.518, 14.428]]}, "run_times": ["melt and quench of 2 cells with the learned potential PET-MAD, 64 runs (165 atoms): 2,406 to 5,073 s each on 4 vCPUs (AMD EPYC, Intel Xeon).", "r²SCAN relaxation, 128 runs (165 atoms): 118 to 1,093 s each on 16 vCPUs (AMD EPYC, Intel Xeon).", "HSE06 single point, 4 runs (165 atoms): 463 to 652 s each on 16 vCPUs (AMD EPYC, Intel Xeon)."]}